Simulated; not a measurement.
{"formula": "CaZnSnO4", "space_group": "Imma", "property": "spin–orbit splittings at the band edges", "method": {"name": "r²SCAN with spin–orbit coupling", "program": "dft", "known_error": "In our tests on 11 semiconductors with no atom heavier than tellurium, r²SCAN's split-off energies were typically 5% under the measured ones (in Carrier and Wei, arXiv:cond-mat/0403409), while its gaps are usually too narrow, and its spin splittings have had only one test against measurement (Sakano et al., arXiv:1205.3005)."}, "notes": ["The bands, and so the gap, were made self-consistent with spin–orbit coupling, with no atom moved.", "The crystal has an inversion, which with time reversal keeps every level twofold, so no band's spins are split.", "Coordinates of k are in the reciprocal axes of the conventional cell.", "The remaining notes are on the crystal's structure and ground state.", "The gap of an oxide of Zn, Cd, In or tetravalent Sn in r²SCAN is often half the real one."], "values": {"r²SCAN_gap_without_the_coupling_eV": 2.24, "r²SCAN_gap_with_the_coupling_eV": 2.24, "valence_top_at": "zone-boundary point k = (0, 0.5, 0.5)", "conduction_bottom_at": "Γ", "valence_spin_splitting_meV": 0, "valence_spin_splitting_coefficient_α_eV_Å": 0, "conduction_spin_splitting_meV": 0, "conduction_spin_splitting_coefficient_α_eV_Å": 0}, "structure": {"cell": {"a": 6.351, "b": 6.358, "c": 9.149}, "sites": [["Ca", "4e", 0, 0.25, 0.6369], ["Zn", "4c", 0.25, 0.25, 0.25], ["Sn", "4a", 0, 0, 0], ["O", "8h", 0, 0.0308, 0.2229], ["O", "8i", 0.2169, 0.25, 0.0046]], "relaxed_in": "r²SCAN", "starting_structure": "a calculated one from the Alexandria database"}, "ground_state": {"method": "r²SCAN", "program": "dft", "energy_above_hull_meV_per_atom": 94, "magnetic_order": "none"}, "notes_on_the_results": {"notes": ["Without the coupling, neither edge is a threefold level that lies clear of the other bands, so no split-off energy is given."]}, "run_times": {"this_property": ["r²SCAN+SOC single point with band energies (14 atoms, 48 k-points, with a search for the band edges over many further k-points): 12 s on 16 vCPUs (AMD EPYC)."]}}